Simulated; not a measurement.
{"formula": "ScZrTa2C4", "space_group": "I4/mmm", "property": "Bader charges", "method": {"name": "r²SCAN, with Bader's analysis of the density", "program": "our DFT code", "known_error": "In our tests on over 100 crystals, our DFT code's and VASP's mean charges of an element differed by 0.01 e in the median, and by about 0.3 e at most, in perchlorates, where our DFT code's match a calculation with all the electrons."}, "notes": ["A Bader charge is not an oxidation state: in a salt it's usually smaller, and in an alloy it also counts how the atoms share the space.", "Our own script averages the atoms' charges, and gives any maximum of the density on a bond between two like atoms of a non-metal or metalloid to those atoms.", "Electrons between the atoms, as in an electride, count as an atom's unless the density has a maximum there.", "The values leave out spin–orbit coupling."], "structure": {"cell": {"a": 4.558, "c": 9.056}, "sites": [["Sc", "2a", 0, 0, 0], ["Zr", "2b", 0, 0, 0.5], ["Ta", "4d", 0, 0.5, 0.25], ["C", "4c", 0, 0.5, 0], ["C", "4e", 0, 0, 0.2494]], "relaxed_in": "r²SCAN", "starting_structure": "a calculated one from the Alexandria database"}, "values": {"mean_charges_e": {"Sc": 1.71, "Zr": 2.01, "Ta": 2.03, "C": -1.95}, "mean_basin_volumes_Å3": {"Sc": 8.5, "Zr": 10.6, "Ta": 11.4, "C": 13.0}}, "ground_state": {"method": "r²SCAN", "program": "our DFT code", "energy_above_hull_meV_per_atom": 39, "magnetic_order": "none"}, "run_times": {"this_property": ["Our DFT code, r²SCAN single point with Bader charges (8 atoms, 972 k-points): 17 s on 4 vCPUs (AMD EPYC)."]}}